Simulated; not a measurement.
{"formula": "Sr2CuO2Br", "space_group": "R-3m", "property": "point defect", "of": {"defect": "Cu vacancy"}, "method": {"name": "DD-RSH-CAM supercell at one k-point, with the atoms held where r²SCAN left them after a search in PBEsol, and corrected for its size", "program": "VASP 6.6.1, with our DFT code for the band gap and the permittivities, and pydefect 0.10.1 for the correction"}, "notes": ["Charges from +1 to −1 were calculated, in a supercell of 48 atoms whose images lie 10.7 Å apart. There, at one mean-value k-point, away from Γ, VASP relaxed eight defect structures with PBEsol, and then, with r²SCAN, the best at each charge that the defect held. A relaxation stops, often at its first step in the second functional, once it is predicted to gain under 4 meV more in the first or 8 meV in the second, and that gain is counted. One that runs out of steps may have up to 50 meV left. The size correction (after Kumagai and Oba) uses a static permittivity of 7.4.", "Only the nearest neighbours are listed, so longer bonds may be left out.", "The remaining notes are on the crystal's structure and ground state.", "r²SCAN puts Cu's and Ag's filled d levels too high, so such a compound's gap is typically 0.8 to 1.5 eV too narrow, and can close."], "caution": "Some of these results are doubtful; see the notes after them.", "values": {"host_band_gap_eV": 5.52, "stable_charges": [1, 0, -1], "transition_levels": [{"charges": "+1/0", "above_valence_band_eV": 0.77, "below_conduction_band_eV": 4.74}, {"charges": "0/-1", "above_valence_band_eV": 2.33, "below_conduction_band_eV": 3.19}]}, "structure": {"cell": {"a": 4.043, "c": 28.322}, "sites": [["Sr", "6c", 0, 0, 0.2475], ["Cu", "3a", 0, 0, 0], ["O", "6c", 0, 0, 0.0633], ["Br", "3b", 0, 0, 0.5]], "relaxed_in": "r²SCAN", "starting_structure": "a measured one from the Crystallography Open Database"}, "ground_state": {"method": "r²SCAN", "program": "our DFT code", "energy_above_hull_meV_per_atom": 0, "magnetic_order": "none"}, "notes_on_the_results": {"notes": ["VASP then ran DD-RSH-CAM on four of the defect's structures and on the perfect cell, with the atoms held. Those are the states that were stable in r²SCAN or might become so, and the hybrid hasn't tested any other charge. The valence-band top is the perfect cell's highest level, moved by r²SCAN's step from its k-point to the true top, and the gap of 5.5 eV is DD-RSH-CAM's by our DFT code. DD-RSH-CAM's share of exact exchange falls from 100% at short range to 28% at long range, which is the inverse of the crystal's electronic permittivity, and is half way between at 0.4 Å. In our tests DD-RSH-CAM gives Cu₂O its measured gap, but makes those of CuCl, CuBr and CuI 0.5 to 0.8 eV too wide.", "As the Fermi level rises through the gap, the defect's charge goes from +1 to 0, then −1. (+1/0) lies 0.77 eV above the valence-band top and 4.74 eV below the conduction-band bottom. (0/−1) lies 2.33 eV above the valence-band top and 3.19 eV below the conduction-band bottom.", "Counting from the valence-band top, the study from r²SCAN's energies, in HSE06's gap of 4.2 eV, has (0/−1) at 1.25 eV. That puts (0/−1) 2.93 eV below HSE06's conduction-band bottom.", "At a charge of −1, its 2 nearest O (at first 1.79 Å away) move about 0.25 Å outwards. At a charge of 0, with one unpaired electron and 84% of the atoms' spin on one Cu, its 2 nearest O (at first 1.79 Å away) move about 0.2 Å outwards. At a charge of +1, one O atom nearby moves 1.0 Å towards the site, and then has 1 O at 1.54 Å, while one other O atom moves 1.0 Å towards the site.", "At a charge of +1, DD-RSH-CAM leaves a force of 1.1 eV/Å, net of any in the perfect cell, on an atom, so that state might gain up to some tenths of an eV by relaxing.", "In the study in r²SCAN, the last hole at a charge of +1 is bound hardly more deeply, if at all, than one that traps itself in the perfect crystal, which gains 0.50 eV with its self-interaction avoided. So it may belong or pass to the host, and that charge may not be stable."], "on_the_method": {"known_error": "This sort of defect wasn't checked systematically, but donors' levels deeper than 0.1 eV were 0.4 eV from measured ones on average, and anion vacancies' 0.2 eV."}}, "run_times": {"this_property": ["Our DFT code, r²SCAN DFPT permittivity and Born charges with their ground state (6 atoms, 121 k-points, further k-points of its own for the field's response): 17 s on 4 vCPUs (AMD EPYC).", "Our DFT code, RPA@r²SCAN dielectric matrix at one q-point with its ground state (6 atoms, 4 k-points, 1,200 empty bands, 150 eV screening cutoff): 11 s on 16 vCPUs (Intel Xeon).", "Our DFT code, DD-RSH-CAM single point (6 atoms, 100 k-points): 28 s on 16 vCPUs (Intel Xeon).", "Our DFT code, DD-RSH-CAM's screened stand-in single point with band energies (6 atoms, 100 k-points, bands at 1 k-point): 69 s on 16 vCPUs (Intel Xeon).", "Our DFT code, r²SCAN single point (6 atoms, 100 k-points): 4 s on 4 vCPUs (AMD EPYC).", "Our DFT code, HSE06 single point with band energies (6 atoms, 100 k-points, bands at 1 k-point): 21 s on 16 vCPUs (AMD EPYC).", "Our DFT code, r²SCAN single point with band energies (6 atoms, 144 k-points, bands at 4 k-points): 4 s on 4 vCPUs (AMD EPYC).", "Our DFT code, r²SCAN DFPT Γ-point phonons, permittivity and Born charges with their ground state (6 atoms, 121 k-points, further k-points of its own for the field's response): 15 s on 16 vCPUs (AMD EPYC).", "pydefect, finite-size charge corrections, 15 runs: 2 to 3 s each on 4 vCPUs, summing to 35 s.", "Its runs, timed or not, include those on the perfect crystal, and the semilocal search for the defect's structures."]}}